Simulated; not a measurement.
{"formula": "Mg2In3CrS8", "space_group": "R-3m", "property": "infrared spectrum", "method": {"name": "r²SCAN, from the harmonic vibrations at Γ and the Born charges, with those charges from Berry phases, and with the electronic permittivity in HSE06", "program": "dft", "known_error": "In our tests of r²SCAN on 200 measured infrared and Raman lines of 41 crystals, half of the frequencies were within 1.6% and nine in ten within 7%, soft ones worst, but no intensity was compared with a measurement; none of those tests was on a magnet."}, "notes": ["By symmetry, the optical modes are 4A1g + 5Eg, seen in Raman spectra alone; 6A2u + 8Eu, seen in infrared spectra alone; and 2A1u + A2g, seen in neither.", "Only a few kinds of bond are examined in naming a mode's motion, so it may also stretch others.", "The lines are at their harmonic, transverse frequencies. Stability away from Γ wasn't calculated. Intensities are areas, averaged over directions and for a mole of the formula as it's written. A relative one has the largest as 100, and is null where symmetry forbids the line. Brackets give the direction of the field that is absorbed. Only the main shares of the kinetic energy are given.", "The remaining notes are on the crystal's structure and ground state.", "r²SCAN can choose the wrong magnetic order, or give one to a crystal that really has none."], "caution": "Some of these results are doubtful; see the notes after them.", "structure": {"cell": {"a": 7.549, "c": 18.365}, "sites": [["Mg", "6c", 0, 0, 0.3749], ["In", "9d", 0.5, 0, 0.5], ["Cr", "3a", 0, 0, 0], ["S", "6c", 0, 0, 0.2427], ["S", "18h", 0.1518, 0.8482, 0.08]], "relaxed_in": "r²SCAN", "starting_structure": "a calculated one from the Materials Project"}, "values": {"infrared_active_lines": 14, "strongest_line_cm-1": 331, "its_intensity_km_per_mol": 1506, "total_intensity_km_per_mol": 5697, "highest_polar_longitudinal_frequency_cm-1": 396, "lines": [{"frequency_cm-1": 56, "symmetry": "A1u", "relative_intensity": null, "raman_active": false, "kinetic_energy": "In 89%"}, {"frequency_cm-1": 68, "symmetry": "Eu (⊥ c)", "relative_intensity": 0, "raman_active": false, "kinetic_energy": "In 81%, S 15%"}, {"frequency_cm-1": 98, "symmetry": "Eu (⊥ c)", "relative_intensity": 0, "raman_active": false, "kinetic_energy": "In 69%, S 18%"}, {"frequency_cm-1": 117, "symmetry": "Eu (⊥ c)", "relative_intensity": 9, "raman_active": false, "kinetic_energy": "In 44%, Cr 30%, S 21%"}, {"frequency_cm-1": 125, "symmetry": "A2u (∥ c)", "relative_intensity": 1, "raman_active": false, "kinetic_energy": "In 41%, S 28%, Mg 17%"}, {"frequency_cm-1": 172, "symmetry": "Eg", "relative_intensity": null, "raman_active": true, "kinetic_energy": "S 55%, Mg 45%"}, {"frequency_cm-1": 178, "symmetry": "A2g", "relative_intensity": null, "raman_active": false, "kinetic_energy": "S 100%"}, {"frequency_cm-1": 185, "symmetry": "A1g", "relative_intensity": null, "raman_active": true, "kinetic_energy": "S 56%, Mg 44%"}, {"frequency_cm-1": 187, "symmetry": "Eg", "relative_intensity": null, "raman_active": true, "kinetic_energy": "S 99%"}, {"frequency_cm-1": 200, "symmetry": "A2u (∥ c)", "relative_intensity": 32, "raman_active": false, "kinetic_energy": "In 56%, S 35%"}, {"frequency_cm-1": 205, "symmetry": "Eg", "relative_intensity": null, "raman_active": true, "kinetic_energy": "S 99%"}, {"frequency_cm-1": 228, "symmetry": "Eu (⊥ c)", "relative_intensity": 65, "raman_active": false, "kinetic_energy": "S 80%, In 20%"}, {"frequency_cm-1": 232, "symmetry": "A1u", "relative_intensity": null, "raman_active": false, "kinetic_energy": "S 89%"}, {"frequency_cm-1": 239, "symmetry": "Eu (⊥ c)", "relative_intensity": 72, "raman_active": false, "kinetic_energy": "S 56%, In 22%, Mg 22%"}, {"frequency_cm-1": 241, "symmetry": "A2u (∥ c)", "relative_intensity": 9, "raman_active": false, "kinetic_energy": "In 45%, Mg 30%, S 18%"}, {"frequency_cm-1": 273, "symmetry": "A1g", "relative_intensity": null, "raman_active": true, "kinetic_energy": "S 87%"}, {"frequency_cm-1": 275, "symmetry": "Eu (⊥ c)", "relative_intensity": 0, "raman_active": false, "kinetic_energy": "Cr 46%, Mg 25%, S 22%", "motion": "stretches Cr–S"}, {"frequency_cm-1": 277, "symmetry": "Eg", "relative_intensity": null, "raman_active": true, "kinetic_energy": "S 84%, Mg 16%"}, {"frequency_cm-1": 281, "symmetry": "Eu (⊥ c)", "relative_intensity": 6, "raman_active": false, "kinetic_energy": "S 87%"}, {"frequency_cm-1": 288, "symmetry": "A2u (∥ c)", "relative_intensity": 35, "raman_active": false, "kinetic_energy": "Cr 62%, S 26%", "motion": "stretches Cr–S"}, {"frequency_cm-1": 329, "symmetry": "A2u (∥ c)", "relative_intensity": 26, "raman_active": false, "kinetic_energy": "S 78%, Mg 19%", "motion": "stretches Mg–S"}, {"frequency_cm-1": 331, "symmetry": "Eu (⊥ c)", "relative_intensity": 100, "raman_active": false, "kinetic_energy": "S 65%, Mg 26%", "motion": "stretches Mg–S"}, {"frequency_cm-1": 333, "symmetry": "Eg", "relative_intensity": null, "raman_active": true, "kinetic_energy": "S 63%, Mg 37%", "motion": "stretches Mg–S"}, {"frequency_cm-1": 334, "symmetry": "A1g", "relative_intensity": null, "raman_active": true, "kinetic_energy": "S 72%, Mg 28%", "motion": "stretches Mg–S"}, {"frequency_cm-1": 365, "symmetry": "A2u (∥ c)", "relative_intensity": 24, "raman_active": false, "kinetic_energy": "S 79%, Mg 18%", "motion": "stretches Mg–S"}, {"frequency_cm-1": 368, "symmetry": "A1g", "relative_intensity": null, "raman_active": true, "kinetic_energy": "S 85%", "motion": "stretches Mg–S"}]}, "ground_state": {"method": "r²SCAN", "program": "dft", "energy_above_hull_meV_per_atom": 18, "magnetic_order": "antiferromagnetic"}, "notes_on_the_results": {"notes": ["Those differ slightly, which adds to the error of any difference between the runs, and can by itself fail a check.", "The field's k-mesh was a little too coarse. So HSE06's response is corrected by half of the change that PBEsol+U shows from that mesh to a converged one, since HSE06's electronic permittivity changed by about that share in our tests. Uncorrected, the mean electronic permittivity is 5.72. In our tests HSE06's electronic permittivity was 5% below the measured one in MnO, and 7 to 25% below PBEsol+U's in four oxides.", "The Born charges, as means over directions and each element's atoms, are 2.34 for Mg, 3.30 for In, 2.06 for Cr and −2.08 for S. A line's dipole needn't follow from the mean Born charges, since their principal values run from 2.24 to 4.73 for In and from 1.67 to 2.83 for Cr.", "The remaining notes are on the crystal's structure and ground state.", "Without a U, the gap in r²SCAN of a compound with moments on an open d shell can be several times too narrow."]}, "run_times": {"this_property": ["r²SCAN finite-difference Γ-point phonons with their ground state (28 atoms, 36 k-points, spin-polarised): 14 min on 16 vCPUs (Intel Xeon).", "r²SCAN single point with Berry-phase polarisation, 12 runs (28 atoms, 4×4×4 k-mesh, spin-polarised): 33 to 76 s each on 16 vCPUs, summing to 11 min.", "HSE06 single point (28 atoms, 16 k-points, spin-polarised): 50 s on 16 vCPUs (AMD EPYC).", "HSE06 DFPT permittivity and Born charges with their ground state (28 atoms, 16 k-points, spin-polarised): 47 min on 32 vCPUs (Intel Xeon).", "PBEsol+U single point (28 atoms, 25 k-points, spin-polarised): 13 s on 4 vCPUs (AMD EPYC 9R45).", "PBEsol+U single point (28 atoms, 64 k-points, spin-polarised): 11 s on 16 vCPUs (Intel Xeon).", "PBEsol+U single point with band energies, 2 runs (28 atoms, 64 k-points, spin-polarised): 14 s (bands at 24 k-points) and 17 s (bands at 26 k-points) on 16 vCPUs (AMD EPYC).", "PBEsol+U DFPT permittivity and Born charges with their ground state (28 atoms, 16 k-points, spin-polarised): 2.8 min on 16 vCPUs (Intel Xeon).", "PBEsol+U DFPT permittivity and Born charges with their ground state (28 atoms, 32 k-points, further k-points of its own for the field's response, spin-polarised): 55 s on 16 vCPUs (AMD EPYC).", "Together these used 33 vCPU-hours."]}}